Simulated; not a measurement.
{"subject": "Diffusion of one F adatom on monolayer h-BN", "series": ["Adatoms on monolayer h-BN, in which the adatom changes", "F adatoms on free-standing monolayers, in which the monolayer changes"], "substrate": "The cell has B₂₅N₂₅ and one adatom, in 12.50 × 12.50 Å at 60°, and is 15.5 Å high. The sheet is free-standing, with no atom held, and its unstrained r²SCAN+rVV10 lattice constant is 2.499 Å. The clean slab was relaxed in each semilocal method, also from one random shake, which found nothing lower by over 0.02 eV.", "method": {"r²SCAN+rVV10": "Plane-wave PAW in the DFT code, with a cutoff of 570 eV (the middle of a smooth one), 2 × 2 k-points centred on Γ, Gaussian smearing of 0.01 eV extrapolated to zero, and a dipole correction. Spin is collinear, with a free moment. Each site and saddle is converged to 0.03 eV/Å on DFT's own forces, and each saddle's DFT curvature along its path is negative or nearly zero, unless a doubt says otherwise. Forces had an SCF tolerance of 1e-6 eV an atom, which is looser than the default. Each energy had the default, and the program's search for lower electronic states.", "rev-vdW-DF2": "Converged in the same way at its own lattice constant (+0.4%), with a cutoff of 510 eV. Its points began at r²SCAN+rVV10's, and it had no search of its own for other sites or paths.", "PBEsol": "Converged in the same way at its own lattice constant (+0.2%), with a cutoff of 510 eV. Its points began at r²SCAN+rVV10's, and it had no search of its own for other sites or paths.", "HSE06+D3(BJ)": "Single points on r²SCAN+rVV10's structures, at 510 eV, with the search for lower electronic states. D3 has its published weights, under which its coefficients can jump along a path, so the barriers are HSE06's without it. Only each route's highest saddle was repeated.", "search": "The learned potential PET-MAD-S v1.6.0, corrected to this case's 34 r²SCAN+rVV10 points, proposed the structures. From 6 unlike places it found 2 sites and traced 2 paths between sites. Exchange with the surface's atoms isn't covered. Every energy here is DFT's, but which sites a saddle joins, and the stability of each point in other directions, rest on that corrected potential.", "left_out": "The energies have no zero-point or thermal part, and no spin–orbit coupling. The cell is neutral, and the surface has no defects but those named."}, "known_errors": ["Against 87 measured barriers on flat faces, mostly of metals, r²SCAN+rVV10's median error is 26% (0.08 eV), more often too high than too low, which misses our mark of 20%. Between cases that share an adatom or a substrate and differ by over 0.1 eV, it has the right order in 169 of 186 pairs, with a mean error of 47% of the mean difference. The measurements have errors too, and those of different laboratories sometimes differ severalfold. Only 9 of them aren't on metals (Ge(001), Si(001), TiO2(110), graphene), and there the median error is 31% (0.09 eV), or 26% in PBEsol.", "Against 26 measured adsorption energies of metal atoms, nearly all on metals, r²SCAN+rVV10's median error is 26% (0.53 eV; always guessing the measured median gives 15%), and it binds too strongly in 21. That misses our mark of 10%.", "A harder search from other starts, begun on another potential, was made for 10 random cases of this sort. It changed 1 of 8 barriers by over 0.03 eV (+0.03 eV), and 1 more had a value in only one of the searches. Rearranged structures are only met by chance, and it met one over 0.1 eV below the usual search's lowest in none of those cases. In one its lowest site was 0.4 eV (15%) higher.", "In 5 random cases on sheets, a wider cell changed barriers by a mean of 0.01 eV (2% of their mean size) and at most 0.02 eV, and adsorption energies by a mean of 0.03 eV (1% of their mean size) and at most 0.08 eV. In 1 case the larger cell gave no barrier."], "meanings": "An adsorption energy is from the clean slab and the free atom, and is negative where the atom binds. A barrier for hopping is the highest saddle on the lowest route that was found from the adatom's lowest site to a copy of it, less that site's energy. A structure counts as rearranged, and not as a site, if an atom of the slab has left its place, or if the adatom lies over 2 Å below where it would touch the slab from above (by covalent radii).", "energies_eV": {"barrier for hopping, in the easiest direction": {"r²SCAN+rVV10": 0.566, "rev-vdW-DF2": 0.677, "PBEsol": 0.793, "HSE06": 0.416}, "adsorption energy": {"r²SCAN+rVV10": -1.601, "rev-vdW-DF2": -2.002, "PBEsol": -2.12, "HSE06+D3(BJ)": -1.098}}, "agreement_between_methods": ["The barrier for hopping spans 0.377 eV among these 4 methods, or 62% of their mean size.", "The adsorption energy spans 1.022 eV among these 4 methods, or 60% of their mean size.", "They agree on the sign of each energy that more than one of them gives."], "rates_per_second": {"about": "At 25, 100, 250 and 400 °C, for crossing one copy of that saddle from the site that its barrier counts from, by transition-state theory with no tunnelling or recrossing. Every method takes r²SCAN+rVV10's prefactors, which treat the adatom alone, on a held slab, as a quantum harmonic oscillator. The prefactors haven't been checked against measurements, and an error of 0.1 eV in a barrier changes a rate 49-fold at 25 °C and 5.6-fold at 400 °C.", "hopping, in the easiest direction": {"prefactor": "5.2e13, 4.6e13, 4.2e13, 4.0e13 (from vibrations of 6.6, 7.0 and 18.2 THz at the site, and 2.7 and 8.4 THz across the saddle)", "r²SCAN+rVV10": "1.4e4, 1.1e6, 1.5e8, 2.3e9", "rev-vdW-DF2": "1.9e2, 3.3e4, 1.3e7, 3.4e8", "PBEsol": "2.1e0, 9.0e2, 9.5e5, 4.6e7", "HSE06": "4.9e6, 1.1e8, 4.1e9, 3.1e10", "fastest_over_slowest": "2.4e6, 1.2e5, 4.3e3, 6.6e2"}}, "routes_in_r²SCAN+rVV10": {"barrier for hopping, in the easiest direction": "Routes of this height span the whole plane. On the corrected potential one of them has 1 move, of 2.5 Å, and advances by (-1.2, -2.2) Å."}, "sites_and_saddles_in_r²SCAN+rVV10": {"lowest site": {"place": "the site above B", "nearest_neighbours_A": "1 B at 1.43", "height_over_the_clean_slab's_outermost_atom_A": 2.05, "most_displaced_atom_of_the_slab": "B, by 0.63 Å", "adatom's_Bader_charge_e": -0.84, "adatom's_Hirshfeld_moment_muB": 0.04, "cell's_moment_muB": 1.0, "highest_filled_and_lowest_empty_level_at_the_sampled_k_points_from_the_vacuum_eV": {"HSE06+D3(BJ)": [-6.96, -6.5]}, "atoms_around_the_adatom_A": "F 0.00 0.00 0.00; B -0.10 -0.06 -1.42; N 1.16 0.67 -1.93; N -0.10 -1.52 -1.86; N -1.37 0.67 -1.86; B 1.14 2.11 -2.02; B 2.40 -0.07 -2.02; B -1.36 2.09 -1.97; B 1.13 -2.22 -1.97; B -2.59 -0.05 -1.97; B -1.34 -2.22 -1.97; N -0.10 2.83 -2.00; N 2.40 -1.50 -2.00; N -2.60 -1.50 -1.97"}, "saddle of the hop": {"energy_over_the_lowest_site_eV": 0.566, "place": "0.4 Å from the site above N", "nearest_neighbours_A": "1 N at 2.08, 1 B at 2.23, 1 B at 2.59, 1 B at 2.60", "height_over_the_clean_slab's_outermost_atom_A": 1.96, "most_displaced_atom_of_the_slab": "N, by 0.09 Å", "adatom's_Bader_charge_e": -0.46, "adatom's_Hirshfeld_moment_muB": 0.5, "cell's_moment_muB": 1.0, "highest_filled_and_lowest_empty_level_at_the_sampled_k_points_from_the_vacuum_eV": {"r²SCAN+rVV10": [-6.7, -5.41], "HSE06+D3(BJ)": [-7.21, -4.93]}, "adatom's_rough_share_of_the_motion_along_the_path": 0.86, "atoms_around_the_adatom_A": "F 0.00 0.00 0.00; N -0.01 -0.36 -2.05; B -0.01 1.11 -1.94; B 1.27 -1.09 -1.98; B -1.28 -1.09 -1.98; N 1.25 1.82 -1.97; N -1.26 1.82 -1.97; N 2.50 -0.35 -1.98; N -2.51 -0.35 -1.98; B 2.49 1.09 -1.96; B -2.50 1.09 -1.96; N 1.25 -2.52 -1.97; N -1.26 -2.52 -1.97; B -0.01 -3.24 -1.96; B 1.24 3.26 -1.95; B -1.26 3.26 -1.95"}}, "clean_surface": {"band_edges_on_a_Γ_centred_3x3_mesh_from_the_vacuum_eV": {"r²SCAN+rVV10": [-6.04, -0.84], "HSE06+D3(BJ)": [-6.57, -0.9]}, "the_same_at_the_k_points_of_the_adatom's_runs,_which_can_miss_the_edges": {"r²SCAN+rVV10": [-6.23, -0.84], "HSE06+D3(BJ)": [-6.77, -0.9]}}, "free_atom": {"moment_muB": {"r²SCAN+rVV10": 1.0, "rev-vdW-DF2": 1.0, "PBEsol": 1.0, "HSE06+D3(BJ)": 1.0}}, "run_times": ["r²SCAN+rVV10 scan of a sheet's lattice constant in the DFT code (2 atoms): 7 s on 8 vCPUs (AMD EPYC).", "r²SCAN+rVV10 relaxation of a clean slab (50 atoms): 38 s on 16 vCPUs (AMD EPYC).", "search for sites and paths on the learned potential PET-MAD-S v1.6.0 (51 atoms): 83 s on 8 vCPUs (AMD EPYC).", "r²SCAN+rVV10 single points that steer the search in the DFT code, 4 runs (51 atoms): 36 to 79 s each on 16 vCPUs (AMD EPYC, Intel Xeon, Intel Xeon 6975P-C).", "search for sites and paths on the learned potential PET-MAD-S v1.6.0, corrected to the DFT points so far, 4 runs (51 atoms): 81 to 219 s each on 8 vCPUs (AMD EPYC, Intel Xeon).", "r²SCAN+rVV10 points that settle a minimum, and its search for lower states, in the DFT code (51 atoms): 316 s on 16 vCPUs (AMD EPYC).", "r²SCAN+rVV10 points that settle a saddle, and its search for lower states, in the DFT code, 2 runs (51 atoms): 381 to 543 s each on 16 vCPUs (AMD EPYC).", "r²SCAN+rVV10 single point of a clean slab, with the search for lower states, in the DFT code (50 atoms): 29 s on 16 vCPUs (AMD EPYC).", "r²SCAN+rVV10 states of a free atom in the DFT code (1 atoms): 36 s on 8 vCPUs (AMD EPYC).", "r²SCAN+rVV10 single point of a clean slab, for its band edges, in the DFT code (50 atoms): 6 s on one H200.", "r²SCAN+rVV10 single points for the adatom's vibrations in the DFT code, 2 runs (51 atoms): 99 to 156 s each on 16 vCPUs (AMD EPYC, AMD EPYC 9755).", "rev-vdW-DF2 scan of a sheet's lattice constant in the DFT code (2 atoms): 8 s on 8 vCPUs (AMD EPYC).", "rev-vdW-DF2 relaxation of a clean slab, 2 runs (50 atoms): 7 to 60 s each on 16 vCPUs (AMD EPYC).", "rev-vdW-DF2 single point of a clean slab, with the search for lower states, in the DFT code (50 atoms): 23 s on 16 vCPUs (AMD EPYC).", "rev-vdW-DF2 states of a free atom in the DFT code (1 atoms): 24 s on 8 vCPUs (AMD EPYC).", "rev-vdW-DF2 points that settle a minimum, and its search for lower states, in the DFT code (51 atoms): 95 s on 16 vCPUs (AMD EPYC).", "rev-vdW-DF2 points that settle a saddle, and its search for lower states, in the DFT code (51 atoms): 508 s on 16 vCPUs (Intel Xeon).", "PBEsol scan of a sheet's lattice constant in the DFT code (2 atoms): 7 s on 8 vCPUs (AMD EPYC).", "PBEsol relaxation of a clean slab, 2 runs (50 atoms): 7 to 28 s each on 16 vCPUs (AMD EPYC).", "PBEsol single point of a clean slab, with the search for lower states, in the DFT code (50 atoms): 20 s on 16 vCPUs (AMD EPYC).", "PBEsol states of a free atom in the DFT code (1 atoms): 11 s on 8 vCPUs (AMD EPYC).", "PBEsol points that settle a minimum, and its search for lower states, in the DFT code (51 atoms): 71 s on 16 vCPUs (AMD EPYC).", "PBEsol points that settle a saddle, and its search for lower states, in the DFT code (51 atoms): 403 s on 16 vCPUs (Intel Xeon).", "HSE06+D3(BJ) single point of a clean slab, with the search for lower states, in the DFT code (50 atoms): 27 s on one H200.", "HSE06+D3(BJ) states of a free atom in the DFT code (1 atoms): 23 s on 8 vCPUs (AMD EPYC).", "HSE06+D3(BJ) single point of a clean slab, for its band edges, in the DFT code (50 atoms): 14 s on one H200.", "HSE06+D3(BJ) single points, with the search for lower states, in the DFT code (51 atoms): 452 s on 32 vCPUs (AMD EPYC 9755)."]}